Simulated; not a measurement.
{"formula": "Ba3Ga2Pb2", "space_group": "Immm", "property": "plasma frequency and Fermi velocity", "method": {"name": "r²SCAN", "program": "The DFT code and BoltzTraP2 26.3.1", "known_error": "In our tests on 28 metals, its plasma frequencies missed the measured ones by 13% in the median and were mostly too high, most of all in the magnets Fe and FeSn, at 1.7 and 2.6 times the measured."}, "notes": ["BoltzTraP2 interpolated the bands from 373 irreducible k-points. The sums over the Fermi surface are at 300 K, without spin–orbit coupling. The plasma frequency is Drude's, unscreened. All electrons are taken to have one mean free path λ, which isn't calculated. Correlations that make electrons heavier are left out."], "structure": {"cell": {"a": 4.681, "b": 5.247, "c": 20.607}, "sites": [["Ba", "2a", 0, 0, 0], ["Ba", "4j", 0.5, 0, 0.1788], ["Ga", "4i", 0, 0, 0.441], ["Pb", "4j", 0.5, 0, 0.3629]], "relaxed_in": "r²SCAN", "starting_structure": "a calculated one from the Open Quantum Materials Database"}, "values": {"plasma_frequency_eV": 2.09, "rms_fermi_velocity_1e5_m_per_s": 4.38, "resistivity_times_mean_free_path_1e-16_ohm_m2": 51.0, "lowest_plasma_frequency_eV": 0.89, "highest_plasma_frequency_eV": 2.7, "resistivity_times_mean_free_path_along_best_axis_1e-16_ohm_m2": 31.2, "resistivity_times_mean_free_path_along_worst_axis_1e-16_ohm_m2": 267}, "ground_state": {"method": "r²SCAN", "program": "dft", "energy_above_hull_meV_per_atom": 11, "magnetic_order": "none"}, "notes_on_the_results": {"notes": ["The plasma frequency is 2.70 eV along a, 2.24 along b and 0.89 along c, with a root mean square of 2.09. On their own k-mesh, these sums have 0.31 states per eV and atom at the Fermi level.", "The resistivity times λ is 31.2 × 10⁻¹⁶ Ω m² along a, 43.5 along b and 267 along c, with a harmonic mean of 51.0."]}, "run_times": {"this_property": ["r²SCAN single point with band energies (7 atoms, 240 k-points, bands at 62 k-points): 23 s on 4 vCPUs (Intel Xeon).", "r²SCAN single point with band energies, 4 runs (7 atoms, 240 k-points): from 10 s (bands at 145 k-points) to 24 s (bands at 320 k-points) on 16 vCPUs (Intel Xeon), summing to 66 s.", "BoltzTraP2, band interpolation and Boltzmann transport, 3 runs (7 atoms, 3 bands): from 2 s (62 irreducible k-points) to 3 s (373 irreducible k-points) on 4 vCPUs (AMD EPYC), summing to 7 s.", "Together these used 20 vCPU-minutes."]}}